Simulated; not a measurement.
{"material": "Sc(0001) on YF₃(001) (β-YF₃ structure)", "family": "metal films on oxides and halides", "design": {"metal": "Sc(0001)", "substrate": "YF3(001)"}, "interface": "Sc(0001) on YF₃(001) (β-YF₃ structure)", "metal_structure": "hcp", "model": "A clean film on a clean face, at 0 K. It is strained to a common cell with at least six of its atoms to a layer, and never to a smaller one or a multiple of that, even where the two lattices match, so it usually meets the face at many different sites. The work of adhesion is the work to part them, or twice the metal's surface energy if that is less. The contact angle follows from it by the Young–Dupré equation.", "method": "r²SCAN+rVV10 with PAW at 450 eV, in the DFT code. The learned potential PET-MAD searched for the face's reconstruction and the film's placing, and DFT relaxed the lowest that it found, with the ceramic's lower half held and the film's outer layers rigid. There is no dipole correction. Each material's crystal and surface energy, and an insulator's band edges, were calculated once beforehand, and aren't among this design's timed runs.", "check_against_measurements": {"summary": "The work of adhesion was compared with published wetting, mostly read at second hand (Harding 1970, Ogino 1973, Li 1992, Gladkikh 2015, and others). Nearly all is of liquid drops, whose works were divided by 0.78, the median ratio of the liquids' measured tensions to the calculated surface energies. On 46 pairs, changes were 0.73 J/m² off, against 0.84 for predicting none, but changes of substrate alone were no better than predicting none, and Fe, Co and Ni on silica came out about 1 J/m² too low. So the least change is supported only for a change of metal. A single contact angle, fitted to all pairs, does better, at 0.60. Pairs that reacted in the laboratory were left out, though some are allowed here, such as Ti on MgO. The angle was not scored, and the height and the barrier are unchecked. Three pairs that were found later, on Y₂O₃ and BaTiO₃, were missed by 0.4 to 0.6 J/m², and leave those figures nearly as they are. Only 16 of the listed crystals were compared, so the rest are unchecked, as are films of Sb, Bi and compounds.", "properties": {"work of adhesion": {"bar": "missed, with an error in a change of 0.73 J/m² where at most 0.45 was allowed, and 73% of signs right where 80% were needed", "least_change_taken_as_resolved": "0.8 J/m²"}}, "failed": {"a work of adhesion's change between two substrates": "an error in a change of 0.68 J/m², against a bar of 0.45 and 0.60 for predicting no change"}}, "known_limit": "The work to part is the strained film's, while the metal's surface energy is the unstrained one. The contact angle, the cap on the work of adhesion and any interface energy therefore mix the two, and may be biased where the strain changes the film's area by over 5%, as it does in this cell. The size of that bias wasn't calculated.", "work_of_adhesion_J_per_m2": 1.21, "work_to_part_J_per_m2": 1.21, "work_to_part_before_sides_relax_J_per_m2": 1.85, "work_to_part_by_PET_MAD_J_per_m2": 1.3, "given_back_as_sides_relax_J_per_m2": {"film": 0.14, "ceramic": 0.5}, "contact_angle_degrees": 101, "metal_surface_energy_J_per_m2": 1.5, "ceramic_surface_energy_mean_of_both_faces_J_per_m2": 1.05, "first_layer_above_highest_ceramic_atom_angstrom": 1.67, "first_layer_to_nearest_ceramic_atom": {"Sc–F": {"least_angstrom": 2.05, "mean_angstrom": 2.66, "film_atoms": 13, "film_atoms_near_the_least": 9, "near_means_within_angstrom": 0.35}, "Sc–Y": {"least_angstrom": 3.33, "mean_angstrom": 3.51, "film_atoms": 13, "film_atoms_near_the_least": 12, "near_means_within_angstrom": 0.35}}, "in_the_top_angstrom_of_a_cell_of_the_bare_face": "3 F and 1 Y", "area_angstrom2": 130.6, "film_principal_strains": [0.0658, -0.012], "angle_as_laid_between_film_shortest_in_plane_bond_and_face_shortest_repeat_degrees": 8.7, "k_mesh": [3, 2, 1], "electron_barrier_with_HSE06_edges_eV": 2.68, "ceramic_HSE06_gap_on_its_mesh_eV": 10.32, "barrier_range_over_the_middle_atoms_eV": 1.09, "barrier_definition": "The bulk's HSE06 conduction edge, lined up on the electrostatic potential at the slab's middle atoms, less the slab's r²SCAN+rVV10 Fermi level. The range is the span of those atoms' line-ups. That span is between single sites of a thin, relaxed slab, and isn't the mean's error. In 173 test designs the innermost atoms alone moved the mean by at most about 0.25 eV.", "bulk_HSE06_and_r2SCAN_edges_seconds_on_16_CPUs": 31, "crystals": ["YF₃ is indexed in Pnma, with a = 6.364 Å, b = 6.838 Å, c = 4.347 Å, as DFT relaxed it. It started from the Crystallography Open Database's entry 4124705, which PET-MAD relaxed first."], "structure_relaxed_by_PET_MAD": {"cell_angstrom": [[6.364, 6.838, 0.0], [-12.729, 6.838, 0.0], [0.0, 0.0, 29.159]], "elements": ["F", "F", "F", "F", "F", "F", "F", "F", "F", "Y", "Y", "Y", "Y", "Y", "Y", "F", "F", "F", "F", "F", "F", "F", "F", "F", "F", "F", "F", "F", "F", "F", "F", "F", "F", "Y", "Y", "Y", "Y", "Y", "Y", "F", "F", "F", "F", "F", "F", "F", "F", "F", "F", "F", "F", "F", "F", "F", "F", "F", "F", "Y", "Y", "Y", "Y", "Y", "Y", "F", "F", "F", "F", "F", "F", "F", "F", "F", "F", "F", "F", "F", "F", "F", "F", "F", "F", "Y", "Y", "Y", "Y", "Y", "Y", "F", "F", "F", "F", "F", "F", "F", "F", "F", "Sc", "Sc", "Sc", "Sc", "Sc", "Sc", "Sc", "Sc", "Sc", "Sc", "Sc", "Sc", "Sc", "Sc", "Sc", "Sc", "Sc", "Sc", "Sc", "Sc", "Sc", "Sc", "Sc", "Sc", "Sc", "Sc", "Sc", "Sc", "Sc", "Sc", "Sc", "Sc", "Sc", "Sc", "Sc", "Sc", "Sc", "Sc", "Sc", "Sc", "Sc", "Sc", "Sc", "Sc", "Sc", "Sc", "Sc", "Sc", "Sc", "Sc", "Sc", "Sc"], "positions_angstrom": [[-3.843, 10.023, 5.501], [2.521, 3.184, 5.501], [-3.843, 3.184, 5.501], [-3.842, 7.071, 5.5], [-10.207, 7.071, 5.5], [2.522, 7.071, 5.5], [-6.093, 11.967, 6.167], [0.271, 5.128, 6.167], [-6.093, 5.128, 6.167], [-2.383, 8.547, 6.3], [-8.748, 8.547, 6.3], [-2.383, 1.709, 6.3], [-3.988, 11.966, 6.665], [2.376, 5.128, 6.665], [-3.988, 5.128, 6.665], [-0.283, 8.548, 6.825], [-6.647, 8.548, 6.825], [-0.283, 1.709, 6.825], [-2.026, 10.697, 6.897], [-8.39, 10.697, 6.897], [-2.026, 3.858, 6.897], [-8.39, 6.398, 6.897], [4.338, 6.398, 6.897], [-2.026, 6.398, 6.897], [-5.208, 10.618, 8.04], [1.156, 3.779, 8.04], [-5.208, 3.779, 8.04], [-11.573, 6.478, 8.039], [1.156, 6.478, 8.039], [-5.208, 6.478, 8.039], [-3.347, 8.548, 8.199], [-9.711, 8.548, 8.199], [3.018, 8.548, 8.199], [-7.102, 5.129, 8.245], [-7.102, 11.967, 8.245], [-0.738, 5.129, 8.245], [-5.532, 8.548, 8.853], [0.832, 1.71, 8.853], [0.832, 8.548, 8.853], [-9.408, 5.129, 8.955], [3.321, 5.129, 8.955], [-3.043, 5.129, 8.955], [-1.056, 9.826, 9.094], [-7.421, 9.826, 9.094], [-1.056, 2.987, 9.094], [-1.056, 7.271, 9.094], [-7.421, 7.271, 9.094], [5.308, 7.271, 9.094], [-4.194, 9.82, 10.269], [2.173, 2.97, 10.254], [-4.209, 2.981, 10.301], [-4.206, 7.28, 10.294], [-10.57, 7.267, 10.281], [2.156, 7.291, 10.285], [-6.176, 11.981, 10.443], [0.177, 5.144, 10.448], [-6.162, 5.121, 10.451], [-2.316, 8.547, 10.544], [-8.681, 8.528, 10.532], [-2.312, 1.724, 10.519], [-3.93, 11.958, 10.952], [2.38, 5.118, 10.892], [-3.972, 5.144, 10.957], [-0.145, 8.495, 11.188], [-6.525, 8.593, 11.204], [-0.156, 1.708, 11.191], [-2.08, 10.674, 11.461], [-8.5, 10.689, 11.518], [-2.096, 3.873, 11.48], [-8.452, 6.382, 11.461], [4.212, 6.381, 11.458], [-2.078, 6.422, 11.502], [-5.112, 10.724, 12.497], [1.281, 3.87, 12.48], [-5.096, 3.9, 12.565], [-11.462, 6.368, 12.55], [1.326, 6.348, 12.552], [-5.158, 6.372, 12.564], [-3.285, 8.536, 12.57], [-9.636, 8.542, 12.542], [3.181, 8.572, 12.568], [-7.09, 5.102, 12.809], [-7.044, 11.985, 12.635], [-0.655, 5.118, 12.73], [-5.351, 8.549, 13.127], [1.032, 1.707, 13.116], [1.102, 8.549, 13.05], [-9.037, 5.034, 13.856], [4.014, 5.111, 14.28], [-2.476, 5.262, 13.955], [-0.752, 9.714, 13.713], [-6.952, 10.106, 13.978], [-0.661, 3.098, 13.854], [-0.426, 7.07, 14.142], [-7.233, 7.328, 13.704], [5.541, 7.148, 13.713], [0.838, 12.179, 16.222], [-0.636, 9.119, 15.827], [4.194, 12.692, 15.903], [-1.083, 14.62, 15.813], [-2.704, 11.626, 15.898], [2.216, 15.277, 16.342], [-4.571, 14.355, 16.274], [-6.058, 10.734, 15.944], [-6.456, 16.868, 15.956], [-7.989, 13.606, 15.718], [-3.199, 17.417, 15.822], [-10.072, 16.215, 16.156], [-11.59, 13.318, 15.947], [0.652, 14.126, 18.599], [-0.794, 10.939, 18.483], [4.174, 14.637, 18.486], [-1.296, 16.702, 18.39], [-2.684, 13.586, 18.491], [-4.196, 10.48, 18.551], [-4.658, 16.279, 18.568], [-6.229, 12.991, 18.41], [-6.659, 18.847, 18.431], [-8.076, 15.624, 18.411], [-9.604, 12.548, 18.381], [2.684, 11.49, 18.5], [-11.604, 15.157, 18.514], [0.807, 12.144, 21.066], [-0.661, 8.988, 21.066], [4.234, 12.67, 21.066], [-1.151, 14.774, 21.066], [-2.62, 11.618, 21.066], [2.276, 15.3, 21.066], [-4.578, 14.248, 21.066], [-6.046, 11.092, 21.066], [-6.536, 16.879, 21.066], [-8.005, 13.722, 21.066], [-3.109, 17.405, 21.066], [-9.963, 16.353, 21.066], [-11.432, 13.196, 21.066], [0.644, 14.073, 23.659], [-0.825, 10.917, 23.659], [4.071, 14.599, 23.659], [-1.314, 16.703, 23.659], [-2.783, 13.547, 23.659], [-4.252, 10.391, 23.659], [-4.741, 16.177, 23.659], [-6.21, 13.021, 23.659], [-6.699, 18.807, 23.659], [-8.168, 15.651, 23.659], [-9.637, 12.495, 23.659], [2.602, 11.443, 23.659], [-11.595, 15.125, 23.659]]}, "structure_relaxed_by_DFT": {"cell_angstrom": [[6.364, 6.838, 0.0], [-12.729, 6.838, 0.0], [0.0, 0.0, 29.159]], "elements": ["F", "F", "F", "F", "F", "F", "F", "F", "F", "Y", "Y", "Y", "Y", "Y", "Y", "F", "F", "F", "F", "F", "F", "F", "F", "F", "F", "F", "F", "F", "F", "F", "F", "F", "F", "Y", "Y", "Y", "Y", "Y", "Y", "F", "F", "F", "F", "F", "F", "F", "F", "F", "F", "F", "F", "F", "F", "F", "F", "F", "F", "Y", "Y", "Y", "Y", "Y", "Y", "F", "F", "F", "F", "F", "F", "F", "F", "F", "F", "F", "F", "F", "F", "F", "F", "F", "F", "Y", "Y", "Y", "Y", "Y", "Y", "F", "F", "F", "F", "F", "F", "F", "F", "F", "Sc", "Sc", "Sc", "Sc", "Sc", "Sc", "Sc", "Sc", "Sc", "Sc", "Sc", "Sc", "Sc", "Sc", "Sc", "Sc", "Sc", "Sc", "Sc", "Sc", "Sc", "Sc", "Sc", "Sc", "Sc", "Sc", "Sc", "Sc", "Sc", "Sc", "Sc", "Sc", "Sc", "Sc", "Sc", "Sc", "Sc", "Sc", "Sc", "Sc", "Sc", "Sc", "Sc", "Sc", "Sc", "Sc", "Sc", "Sc", "Sc", "Sc", "Sc", "Sc"], "positions_angstrom": [[-3.843, 10.023, 5.501], [2.521, 3.184, 5.501], [-3.843, 3.184, 5.501], [-3.842, 7.071, 5.5], [-10.207, 7.071, 5.5], [2.522, 7.071, 5.5], [-6.093, 11.967, 6.167], [0.271, 5.128, 6.167], [-6.093, 5.128, 6.167], [-2.383, 8.547, 6.3], [-8.748, 8.547, 6.3], [-2.383, 1.709, 6.3], [-3.988, 11.966, 6.665], [2.376, 5.128, 6.665], [-3.988, 5.128, 6.665], [-0.283, 8.548, 6.825], [-6.647, 8.548, 6.825], [-0.283, 1.709, 6.825], [-2.026, 10.697, 6.897], [-8.39, 10.697, 6.897], [-2.026, 3.858, 6.897], [-8.39, 6.398, 6.897], [4.338, 6.398, 6.897], [-2.026, 6.398, 6.897], [-5.208, 10.618, 8.04], [1.156, 3.779, 8.04], [-5.208, 3.779, 8.04], [-11.573, 6.478, 8.039], [1.156, 6.478, 8.039], [-5.208, 6.478, 8.039], [-3.347, 8.548, 8.199], [-9.711, 8.548, 8.199], [3.018, 8.548, 8.199], [-7.102, 5.129, 8.245], [-7.102, 11.967, 8.245], [-0.738, 5.129, 8.245], [-5.532, 8.548, 8.853], [0.832, 1.71, 8.853], [0.832, 8.548, 8.853], [-9.408, 5.129, 8.955], [3.321, 5.129, 8.955], [-3.043, 5.129, 8.955], [-1.056, 9.826, 9.094], [-7.421, 9.826, 9.094], [-1.056, 2.987, 9.094], [-1.056, 7.271, 9.094], [-7.421, 7.271, 9.094], [5.308, 7.271, 9.094], [-4.16, 9.832, 10.229], [2.207, 2.972, 10.213], [-4.181, 2.986, 10.272], [-4.172, 7.282, 10.251], [-10.533, 7.257, 10.238], [2.174, 7.289, 10.255], [-6.145, 11.979, 10.372], [0.232, 5.145, 10.352], [-6.067, 5.126, 10.297], [-2.301, 8.557, 10.562], [-8.663, 8.522, 10.574], [-2.301, 1.728, 10.539], [-3.876, 11.956, 11.025], [2.4, 5.108, 10.932], [-3.935, 5.162, 11.011], [-0.108, 8.501, 11.112], [-6.488, 8.6, 11.143], [-0.126, 1.717, 11.105], [-2.019, 10.682, 11.386], [-8.482, 10.679, 11.518], [-2.062, 3.88, 11.423], [-8.399, 6.394, 11.401], [4.232, 6.367, 11.399], [-2.033, 6.439, 11.45], [-5.133, 10.711, 12.41], [1.262, 3.844, 12.413], [-5.121, 3.914, 12.498], [-11.494, 6.388, 12.446], [1.336, 6.352, 12.51], [-5.197, 6.397, 12.476], [-3.285, 8.534, 12.516], [-9.678, 8.53, 12.505], [3.187, 8.595, 12.523], [-7.091, 5.123, 12.869], [-7.018, 11.996, 12.652], [-0.633, 5.125, 12.775], [-5.338, 8.554, 13.157], [0.982, 1.681, 13.116], [1.116, 8.574, 13.027], [-9.207, 5.036, 13.56], [3.999, 5.102, 14.21], [-2.586, 5.292, 13.753], [-0.821, 9.7, 13.578], [-6.937, 10.106, 13.915], [-0.744, 3.069, 13.727], [-0.451, 7.138, 14.035], [-7.308, 7.395, 13.597], [5.421, 7.214, 13.545], [0.639, 12.129, 16.205], [-0.882, 9.126, 15.635], [3.951, 12.615, 15.734], [-1.289, 14.532, 15.67], [-3.007, 11.627, 15.631], [2.098, 15.258, 16.332], [-4.765, 14.345, 16.272], [-6.214, 10.742, 15.863], [-6.67, 16.93, 15.82], [-8.084, 13.67, 15.538], [-3.35, 17.496, 15.734], [-10.254, 16.187, 16.152], [-11.824, 13.312, 15.831], [0.549, 14.125, 18.55], [-0.935, 10.921, 18.383], [4.12, 14.622, 18.365], [-1.432, 16.683, 18.295], [-2.775, 13.55, 18.378], [-4.265, 10.504, 18.466], [-4.75, 16.315, 18.508], [-6.322, 12.965, 18.388], [-6.728, 18.845, 18.367], [-8.118, 15.631, 18.326], [-9.701, 12.592, 18.246], [2.626, 11.503, 18.43], [-11.712, 15.181, 18.494], [0.686, 12.102, 20.963], [-0.783, 8.945, 20.963], [4.112, 12.628, 20.963], [-1.273, 14.732, 20.963], [-2.741, 11.576, 20.963], [2.154, 15.258, 20.963], [-4.7, 14.206, 20.963], [-6.168, 11.05, 20.963], [-6.658, 16.836, 20.963], [-8.127, 13.68, 20.963], [-3.231, 17.362, 20.963], [-10.085, 16.31, 20.963], [-11.554, 13.154, 20.963], [0.522, 14.03, 23.556], [-0.946, 10.874, 23.556], [3.949, 14.556, 23.556], [-1.436, 16.66, 23.556], [-2.905, 13.504, 23.556], [-4.373, 10.348, 23.556], [-4.863, 16.134, 23.556], [-6.332, 12.978, 23.556], [-6.821, 18.765, 23.556], [-8.29, 15.608, 23.556], [-9.758, 12.452, 23.556], [2.481, 11.4, 23.556], [-11.717, 15.082, 23.556]]}, "notes_on_the_results": {"warnings": ["The ceramic's top, from which the height is taken, is at its highest F, and 0.37 Å above the bare face's. Of the atoms in its outer 1 Å, 4 of 9 F have risen by 0.19 to 1.03 Å, 2 of 4 Y have risen by 0.11 to 0.19 Å and 4 of 9 F have sunk by 0.11 to 0.30 Å. The rest have kept their heights within 0.1 Å."]}, "run_times": ["search of a film's placings with PET-MAD (148 atoms): 179 s on 16 vCPUs (AMD EPYC).", "r²SCAN+rVV10 relaxation of a slab, 5 runs (52 to 148 atoms): 81 to 1,027 s each on 16 vCPUs (AMD EPYC, Intel Xeon).", "r²SCAN+rVV10 levels of a slab (148 atoms): 126 s on 16 vCPUs (AMD EPYC)."]}